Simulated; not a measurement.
{"formula": "CaAgAuIn", "space_group": "F-43m", "property": "Bader charges", "method": {"name": "r²SCAN, with Bader's analysis of the density", "program": "our DFT code", "known_error": "In our tests on over 100 crystals, our DFT code's and VASP's mean charges of an element differed by 0.01 e in the median, and by about 0.3 e at most, in perchlorates, where our DFT code's match a calculation with all the electrons."}, "notes": ["A Bader charge is not an oxidation state: in a salt it's usually smaller, and in an alloy it also counts how the atoms share the space.", "Our own script averages the atoms' charges, and gives any maximum of the density on a bond between two like atoms of a non-metal or metalloid to those atoms.", "Electrons between the atoms, as in an electride, count as an atom's unless the density has a maximum there.", "The values leave out spin–orbit coupling."], "values": {"mean_charges_e": {"Ca": 1.38, "Ag": -0.48, "Au": -1.12, "In": 0.22}, "mean_basin_volumes_Å3": {"Ca": 12.8, "Ag": 22.9, "Au": 27.5, "In": 21.9}}, "structure": {"cell": {"a": 6.981}, "sites": [["Ca", "4a", 0, 0, 0], ["Ag", "4c", 0.25, 0.25, 0.25], ["Au", "4d", 0.75, 0.75, 0.75], ["In", "4b", 0.5, 0.5, 0.5]], "relaxed_in": "r²SCAN", "starting_structure": "a calculated one from the Alexandria database"}, "ground_state": {"method": "r²SCAN", "program": "our DFT code", "energy_above_hull_meV_per_atom": 87, "magnetic_order": "none"}, "run_times": {"this_property": ["Our DFT code, r²SCAN single point with Bader charges (4 atoms, 14×14×14 k-mesh): 13 s on 4 vCPUs (AMD EPYC)."]}}